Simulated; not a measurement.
{"formula": "AgPb2PuO6", "space_group": "R3", "property": "magnetic ground state among collinear orders", "method": {"name": "r²SCAN+U (U = 1 eV on Pu)", "program": "dft", "known_error": "Our tests don't give its error for the magnetic order of a compound of Np or Pu, and it can choose the wrong order, or give one to a crystal that really has none."}, "notes": ["The moments are spins alone, and a site's is that within a sphere whose radius is about 0.4 of its atom's shortest bond.", "A label such as O1 counts that element's sites, in the structure's order.", "The values with spin–orbit coupling rest on a further run, with no atom moved and the spins started along c. All the others leave it out. A small change in an actinide's spin doesn't show that the coupling matters little.", "The moments on plutonium are the spins alone, without the orbital moment, which opposes the spin and is usually as large or larger. The real moments on plutonium, and their order, may be quite different, or they may vanish.", "With spin–orbit coupling a gap in r²SCAN+U is usually too narrow, so it needn't be nearer the real one than the gap without."], "caution": "Some of these results are doubtful; see the notes after them.", "values": {"magnetic_order": "antiferromagnetic", "kind_of_order_is_decided_in_this_method": true, "net_moment_μB_per_formula_unit": 0.0, "site_moments_μB": {"Pu": [1.4, -1.4], "O1": [0.09, -0.09], "O2": [0.09, -0.09]}, "with_spin_orbit": {"sizes_of_spin_moments_μB": {"Pu": 1.24}}, "without_it_on_the_same_k_points": {"sizes_of_spin_moments_μB": {"Pu": 1.4}}, "list_of_orders": [{"order": "the ground state's order (spins opposed in all of the Pu–Pu pairs at 5.95 Å)", "energy_meV_per_magnetic_atom": -5.2}, {"order": "spins opposed in 1/3 of the Pu–Pu pairs at 5.95 Å", "energy_meV_per_magnetic_atom": -3.9}, {"order": "spins opposed in 2/3 of the Pu–Pu pairs at 5.95 Å", "energy_meV_per_magnetic_atom": -3.1}, {"order": "parallel spins", "energy_meV_per_magnetic_atom": 0}]}, "structure": {"cell": {"a": 6.081, "c": 14.416}, "sites": [["Ag", "3a", 0, 0, 0], ["Pb", "3a", 0, 0, 0.2289], ["Pb", "3a", 0, 0, 0.7419], ["Pu", "3a", 0, 0, 0.512], ["O", "9b", 0.0444, 0.7627, 0.598], ["O", "9b", 0.0887, 0.3567, 0.1052]], "relaxed_in": "r²SCAN+U (U = 1 eV on Pu)", "starting_structure": "a calculated one from the Alexandria database"}, "ground_state": {"method": "r²SCAN+U", "program": "dft", "energy_above_hull_meV_per_atom": 163}, "notes_on_the_results": {"notes": ["By their coarse meshes of k-points, the list's energies can be several meV off.", "Spins are opposed in all of the Pu–Pu pairs at 5.95 Å and in none at 6.08 Å. The spins form alternating (001) layers, 4.8 Å apart.", "This is the lowest state found from five collinear starts. The list's distances and energies, per Pu, are from rougher runs with fewer k-points, on the structure relaxed from parallel spins. With the full k-points, and relaxed only where that promised a gain, this state lies 5.1 meV per Pu below parallel spins. Relaxing this order promised next to no gain, so its structure is the one to which the parallel start relaxed. The list leaves out the state without moments, which lies at +944.", "The electrons with a U may settle in several states, and this is the lowest that a search found in this cell."]}}